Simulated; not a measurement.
{"formula": "In2TeO6", "space_group": "P321", "property": "point defect", "of": {"defect": "O vacancy", "site": ["O", "6g", 0.1285, 0.5887, 0.2677]}, "method": {"name": "DD-RSH-CAM supercell at one k-point, with the atoms held where r²SCAN left them after a search in PBEsol, and corrected for its size", "program": "VASP 6.6.1, with our DFT code for the band gap and the permittivities, and pydefect 0.10.1 for the correction", "known_error": "Seven anion vacancies' levels were 0.2 eV from measured ones on average."}, "notes": ["VASP then ran DD-RSH-CAM on three of the defect's structures and on the perfect cell, with the atoms held. Those are the states that were stable in r²SCAN or might become so, and the hybrid hasn't tested any other charge. The valence-band top is the perfect cell's highest level, moved by r²SCAN's step from its k-point to the true top, and the gap of 4.4 eV is DD-RSH-CAM's by our DFT code. These values leave out spin–orbit coupling, which hardly changes the ground state's gap. DD-RSH-CAM's share of exact exchange falls from 100% at short range to 25% at long range, which is the inverse of the crystal's electronic permittivity, and is half way between at 0.3 Å.", "The remaining notes are on the crystal's structure and ground state.", "The gap of an oxide of Zn, Cd, In or tetravalent Sn in r²SCAN is often half the real one."], "caution": "Some of these results are doubtful; see the notes after them.", "values": {"host_band_gap_eV": 4.43, "stable_charges": [2, 1, 0], "further_charges_may_be_stable": true, "transition_levels": [{"charges": "+2/+1", "above_valence_band_eV": 3.11, "below_conduction_band_eV": 1.32}, {"charges": "+1/0", "above_valence_band_eV": 3.31, "below_conduction_band_eV": 1.12}]}, "structure": {"cell": {"a": 8.923, "c": 4.845}, "sites": [["In", "3e", 0.3698, 0, 0], ["In", "3f", 0.7065, 0, 0.5], ["Te", "1a", 0, 0, 0], ["Te", "2d", "1/3", "2/3", 0.4913], ["O", "6g", 0.0864, 0.2059, 0.2194], ["O", "6g", 0.1285, 0.5887, 0.2677], ["O", "6g", 0.2206, 0.46, 0.7148]], "relaxed_in": "r²SCAN", "starting_structure": "a calculated one from the Materials Project"}, "ground_state": {"method": "r²SCAN", "program": "our DFT code", "energy_above_hull_meV_per_atom": 0, "magnetic_order": "none"}, "notes_on_the_results": {"notes": ["Charges from +2 to 0 were calculated, in a supercell of 81 atoms whose images lie 10.2 Å apart. There, at one mean-value k-point, away from Γ, VASP relaxed eight defect structures with PBEsol, and then, with r²SCAN, the best at each charge that the defect held. A relaxation stops, often at its first step in the second functional, once it is predicted to gain under 4 meV more in the first or 8 meV in the second, and that gain is counted. One that runs out of steps may have up to 50 meV left. The size correction (after Kumagai and Oba) uses a static permittivity of 11.3 to 11.7 by axis. Of three sites it is on the one that is lowest at a charge of +2, by 0.06 and 0.23 eV in PBEsol. Its other charges were started only there, and on another site its levels may differ.", "As the Fermi level rises through the gap, the defect's charge goes from +2 to +1, then 0. (+2/+1) lies 3.11 eV above the valence-band top and 1.32 eV below the conduction-band bottom. (+1/0) lies 3.31 eV above the valence-band top and 1.12 eV below the conduction-band bottom. No negative state was found to be stable in the gap.", "Counting from the valence-band top, the study from r²SCAN's energies, in HSE06's gap of 3.1 eV, has (+2/+1) at 2.00 eV; (+1/0) at 2.19 eV. That puts (+2/+1) 1.09 eV and (+1/0) 0.89 eV below HSE06's conduction-band bottom.", "At a charge of +2, its nearest Te (at first 1.93 Å away) moves about 0.25 Å outwards, and its 2 nearest In (at first 2.14 to 2.21 Å away) move about 0.25 Å outwards. At a charge of +1, with one unpaired electron and 88% of the atoms' spin on one Te and four O, its nearest Te (at first 1.93 Å away) moves by under 0.05 Å on average, and its 2 nearest In (at first 2.14 to 2.21 Å away) move about 0.2 Å outwards. At a charge of 0, its nearest Te (at first 1.93 Å away) moves about 0.2 Å inwards, and its 2 nearest In (at first 2.14 to 2.21 Å away) move about 0.15 Å outwards.", "At a charge of +1, DD-RSH-CAM leaves a force of 1.0 eV/Å, net of any in the perfect cell, on an atom, so that state might gain up to some tenths of an eV by relaxing.", "No run was made at a negative charge, since the search stops where PBEsol shows no level of the defect's own for more electrons, so such a state isn't ruled out.", "The charge +1 is stable by only 0.10 eV, which is within this method's error, so it may not be stable at all. In our tests on nine oxides of Zn, Cd or main-group metals, DD-RSH-CAM's gap was always wider than the measured one, by 0.7 eV on average. So this gap may be too wide, and levels may lie nearer one edge or both than is given.", "The remaining notes are on the crystal's structure and ground state.", "An estimate puts this formula's other structure higher. It rests on a stored DFT result in our DFT code's r²SCAN+rVV10, shifted by a fit to the scale of our DFT code's r²SCAN. Only the shift depends on a structure that a learned potential relaxed."]}, "run_times": {"this_property": ["Our DFT code, r²SCAN DFPT permittivity and Born charges with their ground state (27 atoms, 45 k-points, further k-points of its own for the field's response): 1.7 min on 16 vCPUs (AMD EPYC).", "Our DFT code, RPA@r²SCAN dielectric matrix at one q-point with its ground state (27 atoms, 2 k-points, 1,394 empty bands, 150 eV screening cutoff): 32 s on 16 vCPUs (AMD EPYC).", "Our DFT code, DD-RSH-CAM single point (27 atoms, 36 k-points): 76 s on 16 vCPUs (AMD EPYC).", "Our DFT code, DD-RSH-CAM's screened stand-in single point with band energies (27 atoms, 36 k-points, bands at 1 k-point): 93 s on 16 vCPUs (AMD EPYC).", "Our DFT code, r²SCAN single point (27 atoms, 36 k-points): 20 s on 4 vCPUs (Intel Xeon 6975P-C).", "Our DFT code, HSE06 single point with band energies (27 atoms, 36 k-points, bands at 1 k-point): 66 s on 16 vCPUs (AMD EPYC).", "Our DFT code, r²SCAN single point with band energies (27 atoms, 72 k-points, bands at 4 k-points): 27 s on 4 vCPUs (Intel Xeon 6975P-C).", "Our DFT code, r²SCAN DFPT Γ-point phonons, permittivity and Born charges with their ground state (27 atoms, 45 k-points, further k-points of its own for the field's response): 2.2 min on 16 vCPUs (AMD EPYC).", "pydefect, finite-size charge corrections, 10 runs: 2 to 4 s each on 4 vCPUs, summing to 26 s.", "Its runs, timed or not, include those on the perfect crystal, and the semilocal search for the defect's structures."]}}